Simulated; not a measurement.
{"reaction": "Y(iPr-fmd)3 → Y(iPr-fmd)2 + iPr-fmd", "what": "Loss of iPr-fmd from tris(N,N'-diisopropylformamidinato)yttrium as a radical, in the gas", "ligands": {"iPr-fmd": "N,N'-diisopropylformamidinato"}, "about": "Each species is calculated as one uncharged molecule in vacuum, in its lowest form found, whatever its form in a real solid, liquid or vapour. Molecules are chosen to fill series, and some have never been made.", "series": ["Loss of iPr-fmd from M(iPr-fmd)3 as a radical, in the gas", "Loss of X from YX3 as a radical, in the gas"], "method": {"program": "The DFT code, in Gaussian basis sets, with all electrons and scalar relativity (X2C).", "structures": "Shapes, conformers and spins were searched with the learned potential OrbMol-v2. The lowest few of each spin were then relaxed in PBE0-D3(BJ), which also gave the harmonic vibrations. That used x2c-TZVPPall on C and H, and the energies' basis on other atoms.", "energies": "Single points on those structures, each with a search for lower electronic states, in x2c-TZVPPall (quadruple zeta from K on) with added diffuse functions, and with no counterpoise correction. Open shells are unrestricted, and so is a singlet where that lowers it. Each species has the spin that is lowest in ωB97M-V, which is the main method. ωB97M(2) is a double hybrid. Its second-order term can fail badly for a partly filled d shell, above all in the first row.", "thermal_terms": "An ideal gas at 1 bar, of rigid rotors with PBE0-D3(BJ)'s unscaled harmonic vibrations. The entropy of modes under about 100 cm⁻¹ is damped by Grimme's formula. Only one conformer counts, so entropies and free energies of floppy molecules are rough. All the methods share these terms, and the spin–orbit shift.", "charges_and_bond_orders": "Intrinsic charges and spin populations come from the DFT code's own form of intrinsic atomic orbitals, and bond orders are Wiberg–Mayer indices in similar orbitals.", "spin_orbit_coupling": "Its shift is that of self-consistent two-component PBE0, in a triple-zeta basis with spin–orbit core potentials on heavy atoms. A light degenerate radical has its first-order lowering instead, and a free F, Cl or Br atom has its hydride's shift plus that lowering (an atom's from the DFT code's built-in PBE atom)."}, "check_against_measurements": "This reaction counts as unchecked, as the check had too few cases like it. On 30 measured transition metals' bond enthalpies (nearly all to F, Cl or methyl, and none of them to Zr or Hf), ωB97M-V is off by a mean of 18 kJ/mol (4.8%), and passes the marks that were set beforehand.", "check_of_the_search": "Of 139 random reactions that were searched again, with 2.5 times the effort and other random starts, 0 of 263 species and 2 of 32 saddles came out over 4 kJ/mol lower. The largest fall in a barrier was 41 kJ/mol (13%). The reaction enthalpies moved by a mean of 0.1 kJ/mol (0.04%). That leaves out 1 whose repeat hadn't ended.", "doubts": ["Some of these results are doubtful; see the notes after them."], "products_less_reactants": {"enthalpy_at_298_K_kJ_per_mol": {"ωB97M-V": 523.1, "PBE0-D3(BJ)": 492.5, "r²SCAN-D4": 477.2, "ωB97M(2)": 514.7}, "agreement": "The 4 values agree on its sign. They span 46 kJ/mol, or 9% of ωB97M-V's.", "its_parts_kJ_per_mol": {"ωB97M-V electronic energy": 531.1, "spin–orbit shift": -0.1, "PBE0-D3(BJ) zero-point energy": -7.8, "heating to 298 K": -0.2}, "PBE0-D3(BJ)_entropy_at_298_K_J_per_mol_K": 253, "ωB97M-V_Gibbs_energy_at_1_bar_kJ_per_mol": {"298 K": 448, "500 K": 394, "700 K": 340}, "D3(BJ)_dispersion's_part_of_PBE0's_value_kJ_per_mol": 47.7}, "the_broken_bond_in_PBE0-D3(BJ)": {"ligand": "iPr-fmd", "binds": "by 2 of its 2 possible donor atoms", "distances_Å": {"Y–N": [2.355, 2.355]}, "sum_of_those_bonds'_orders": 0.85, "ligand's_intrinsic_charge_e": -0.43, "ligand's_Bader_charge_e": -0.75, "electronic_energy_to_part_the_unrelaxed_fragments_kJ_per_mol": 522, "their_relaxation_afterwards_kJ_per_mol": {"the rest": -13, "the ligand": -10}}, "ceilings_on_the_rate": {"method": "A rough ceiling, as no path was searched: the equilibrium constant, times the rate at which the two products would rejoin if every collision of hard spheres 5 Å across did so, and at most kT/h. A barrier to rejoining, a change of spin or the need to line up makes the real rate lower, perhaps by powers of ten. It's the forward rate alone, in the high-pressure limit, so a small molecule at a reactor's pressure can be far slower, and a surface far faster. The rates aren't checked against measurements, and an error of 10 kJ/mol changes one 8-fold at 300 °C. The methods share their entropies, whose error can be tenfold too, and isn't in the spread.", "200 °C": {"log10_of_the_rate_per_s": {"ωB97M-V": -34.7, "PBE0-D3(BJ)": -31.3, "r²SCAN-D4": -29.6, "ωB97M(2)": -33.7}, "spread_across_methods_in_powers_of_ten": 5.1, "in_ωB97M-V": {"set_by": "the products' parting", "ΔH_kJ_per_mol": 521, "log10_of_the_prefactor_of_exp(−ΔH/RT)_per_s": 22.8}}, "300 °C": {"log10_of_the_rate_per_s": {"ωB97M-V": -24.5, "PBE0-D3(BJ)": -21.8, "r²SCAN-D4": -20.4, "ωB97M(2)": -23.8}, "spread_across_methods_in_powers_of_ten": 4.2, "in_ωB97M-V": {"set_by": "the products' parting", "ΔH_kJ_per_mol": 520, "log10_of_the_prefactor_of_exp(−ΔH/RT)_per_s": 22.8}}, "400 °C": {"log10_of_the_rate_per_s": {"ωB97M-V": -17.4, "PBE0-D3(BJ)": -15.1, "r²SCAN-D4": -13.9, "ωB97M(2)": -16.8}, "spread_across_methods_in_powers_of_ten": 3.6, "in_ωB97M-V": {"set_by": "the products' parting", "ΔH_kJ_per_mol": 518, "log10_of_the_prefactor_of_exp(−ΔH/RT)_per_s": 22.8}}}, "species": [{"species": "Y(iPr-fmd)3", "name": "tris(N,N'-diisopropylformamidinato)yttrium", "formula": "C21H45N6Y", "spin": "singlet", "starts_relaxed": {"by the learned potential": 48, "by DFT, until clearly higher": 1}, "in_PBE0-D3(BJ)": {"bonds_to_the_centre": [{"ligand": "iPr-fmd", "count": 3, "binds": "by 2 of its 2 possible donor atoms", "distances_Å": {"Y–N": [2.355, 2.355]}, "sum_of_those_bonds'_orders": 0.85, "ligand's_intrinsic_charge_e": -0.43}], "angles_degrees": {"N–Y–N": [58, 103, 151]}, "centre's_charge_e": {"intrinsic": 1.3, "Bader": 2.24}, "dipole_moment_D": 0.0, "highest_filled_level_eV": -5.71, "orbital_gap_eV": 5.52, "zero_point_energy_kJ_per_mol": 1699.1, "entropy_at_298_K_J_per_mol_K": 905, "strongest_harmonic_infrared_bands_[cm⁻¹,km/mol]": [[1379, 389], [1616, 413], [1634, 1460], [2971, 526], [3122, 440]], "atoms_Å": "Y 0.000 0.000 0.000; C -2.311 1.803 3.030; C -2.643 0.417 2.501; C -3.853 0.463 1.577; N -1.507 -0.136 1.805; C -1.063 -1.331 2.125; N -0.102 -1.880 1.415; C 0.474 -3.133 1.835; C 1.896 -2.915 2.336; C 0.451 -4.133 0.689; H -3.159 2.234 3.567; H -1.455 1.767 3.706; H -2.062 2.470 2.201; H -2.888 -0.230 3.357; H -4.722 0.894 2.081; H -3.625 1.073 0.699; H -4.113 -0.538 1.231; H -1.494 -1.871 2.986; H -0.124 -3.543 2.663; H 2.505 -2.476 1.542; H 2.358 -3.855 2.645; H 1.905 -2.227 3.184; H 1.037 -3.752 -0.151; H -0.570 -4.302 0.342; H 0.877 -5.091 0.993; C -1.762 3.764 -0.704; C -1.196 2.929 -1.842; C 0.140 3.489 -2.314; N -1.042 1.557 -1.427; C -1.558 0.592 -2.154; N -1.319 -0.662 -1.836; C -1.983 -1.722 -2.552; C -3.009 -2.400 -1.653; C -0.965 -2.727 -3.067; H -1.892 4.805 -1.005; H -1.080 3.741 0.150; H -2.727 3.374 -0.378; H -1.904 2.971 -2.685; H 0.048 4.533 -2.619; H 0.873 3.428 -1.505; H 0.523 2.912 -3.157; H -2.190 0.832 -3.027; H -2.513 -1.294 -3.417; H -2.514 -2.806 -0.767; H -3.514 -3.218 -2.172; H -3.761 -1.684 -1.318; H -0.241 -2.245 -3.725; H -0.421 -3.170 -2.229; H -1.451 -3.534 -3.619; C 1.497 3.394 2.002; C 2.276 2.088 1.968; C 2.184 1.365 3.305; N 1.783 1.241 0.910; C 2.621 0.739 0.030; N 2.187 -0.122 -0.864; C 3.072 -0.579 -1.907; C 2.644 -0.002 -3.249; C 3.091 -2.099 -1.952; H 1.864 4.050 2.794; H 1.578 3.920 1.050; H 0.440 3.193 2.191; H 3.335 2.323 1.776; H 2.776 0.448 3.290; H 1.145 1.089 3.506; H 2.538 1.995 4.124; H 3.684 1.039 0.042; H 4.093 -0.228 -1.691; H 2.670 1.089 -3.226; H 1.619 -0.308 -3.474; H 3.292 -0.349 -4.057; H 3.763 -2.463 -2.732; H 2.089 -2.479 -2.163; H 3.415 -2.513 -0.995"}}, {"species": "Y(iPr-fmd)2", "name": "bis(N,N'-diisopropylformamidinato)yttrium", "formula": "C14H30N4Y", "spin": "doublet", "⟨S²⟩_in_ωB97M-V": 0.751, "starts_relaxed": {"by the learned potential": 52, "by DFT, until clearly higher": 3}, "in_PBE0-D3(BJ)": {"bonds_to_the_centre": [{"ligand": "iPr-fmd", "count": 2, "binds": "by 2 of its 2 possible donor atoms", "distances_Å": {"Y–N": [2.316, 2.334]}, "sum_of_those_bonds'_orders": 0.91, "ligand's_intrinsic_charge_e": -0.42}], "angles_degrees": {"N–Y–N": [59, 112, 114, 145, 156]}, "centre's_charge_e": {"intrinsic": 0.83, "Bader": 1.56}, "centre's_intrinsic_spin_population": 0.97, "dipole_moment_D": 2.23, "highest_filled_level_eV": -3.03, "orbital_gap_eV": 2.42, "zero_point_energy_kJ_per_mol": 1131.3, "entropy_at_298_K_J_per_mol_K": 716, "strongest_harmonic_infrared_bands_[cm⁻¹,km/mol]": [[1241, 235], [1381, 276], [1614, 1109], [2977, 350], [3118, 218]], "atoms_Å": "Y 0.000 0.000 0.000; C -3.243 1.710 2.189; C -1.930 2.425 1.898; C -2.101 3.451 0.789; N -0.904 1.475 1.540; C 0.037 1.175 2.412; N 0.936 0.258 2.122; C 1.974 -0.047 3.078; C 1.870 -1.497 3.526; C 3.344 0.241 2.481; H -4.028 2.420 2.459; H -3.123 0.999 3.009; H -3.571 1.154 1.308; H -1.620 2.955 2.812; H -2.867 4.185 1.046; H -1.164 3.975 0.596; H -2.406 2.956 -0.138; H 0.069 1.690 3.387; H 1.843 0.595 3.963; H 2.002 -2.165 2.672; H 0.891 -1.700 3.964; H 2.638 -1.736 4.265; H 4.139 0.016 3.195; H 3.426 1.287 2.184; H 3.502 -0.372 1.590; C 0.100 -4.234 0.615; C 0.611 -3.526 -0.633; C 2.129 -3.451 -0.637; N 0.054 -2.197 -0.730; C -0.968 -1.980 -1.534; N -1.542 -0.796 -1.562; C -2.630 -0.556 -2.481; C -2.206 0.424 -3.566; C -3.846 -0.040 -1.726; H -0.988 -4.316 0.596; H 0.521 -5.238 0.699; H 0.378 -3.669 1.508; H 0.293 -4.109 -1.511; H 2.491 -2.959 -1.541; H 2.480 -2.874 0.223; H 2.573 -4.446 -0.578; H -1.345 -2.791 -2.178; H -2.904 -1.506 -2.964; H -1.352 0.039 -4.125; H -3.024 0.615 -4.264; H -1.909 1.376 -3.117; H -3.612 0.912 -1.242; H -4.687 0.124 -2.403; H -4.153 -0.746 -0.953"}}, {"species": "iPr-fmd", "name": "the neutral radical of the N,N'-diisopropylformamidinato ligand", "formula": "C7H15N2", "smiles": "CC(C)[N]C=NC(C)C", "spin": "doublet", "⟨S²⟩_in_ωB97M-V": 0.785}], "notes_on_the_results": {"doubts": ["Without the double hybrid the functionals' values of the reaction energy still span 46 kJ/mol, and no CCSD(T) decides between them."]}, "run_times": ["search over shapes, conformers and spins, with the learned potential OrbMol-v2, 3 runs (24 to 73 atoms): 85 to 1,170 s each on 4 vCPUs (AMD EPYC).", "PBE0-D3(BJ) relaxations and vibrations, in the DFT code (73 atoms): 90 s on one H100.", "single points in four functionals, with PBE0's charges and bond orders, in the DFT code (73 atoms): 55 s on one H100.", "PBE0-D3(BJ) relaxations and vibrations, in the DFT code (49 atoms): 2,221 s on 32 vCPUs (AMD EPYC).", "single points in four functionals, with PBE0's charges and bond orders, in the DFT code (49 atoms): 475 s on 32 vCPUs (AMD EPYC).", "PBE0-D3(BJ) relaxations and vibrations, in the DFT code (24 atoms): 159 s on 8 vCPUs (AMD EPYC).", "single points in four functionals, with PBE0's charges and bond orders, in the DFT code (24 atoms): 88 s on 8 vCPUs (AMD EPYC).", "PBE0 single points without and with spin–orbit coupling, in the DFT code (73 atoms): 59 s on 32 vCPUs (AMD EPYC).", "PBE0 single points without and with spin–orbit coupling, in the DFT code (49 atoms): 628 s on 16 vCPUs (AMD EPYC).", "PBE0 single points without and with spin–orbit coupling, in the DFT code (24 atoms): 175 s on 8 vCPUs (AMD EPYC).", "PBE0-D3(BJ) single points of the two unrelaxed fragments, in the DFT code (49 atoms): 30 s on 32 vCPUs (AMD EPYC)."]}